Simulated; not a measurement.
{"formula": "Sc2Hf2Sn2N", "space_group": "I4/mmm", "property": "relaxed structure and formation energy", "method": {"name": "r²SCAN", "program": "dft", "known_error": "On alloys and other crystals with few anions or none in our tests, it missed measured formation enthalpies by 0.05 eV per atom and volumes by 1.5% on average. Its competing phases and elements may have used any of our builds. Put on one zero, their energies agreed within 0.13 meV per atom in nine of ten, but about one magnetic run in fifty ended in another state."}, "notes": ["A learned potential took the relaxation's first steps, and DFT finished it. No distortion of lower symmetry was looked for, except any that an order of spins or orbitals brings, so the crystal may be unstable against one.", "The values with spin–orbit coupling rest on a further run, with no atom moved. All the others leave it out.", "The hull is built from a list of measured and predicted phases of these elements, in the same method. Most of those were relaxed by a learned potential and then loosely by DFT, which in a few left the potential's cell as it was.", "In our tests the cohesive energies of 22 transition metals missed by 0.4 eV per atom on average, and a compound carries its elements' errors in proportion.", "The states at the Fermi level are averaged over about 0.1 eV.", "Our list of phases has no other structure of this formula, so none was compared."], "structure": {"cell": {"a": 4.353, "c": 15.077}, "sites": [["Sc", "4e", 0, 0, 0.1557], ["Hf", "4c", 0, 0.5, 0], ["Sn", "4e", 0, 0, 0.3549], ["N", "2a", 0, 0, 0]], "relaxed_in": "r²SCAN", "before_relaxation": {"source": "a calculated one from the Alexandria database", "space_group": "I4/mmm", "cell": {"a": 4.373, "c": 15.126}, "sites": [["Sc", "4e", 0, 0, 0.155], ["Hf", "4c", 0, 0.5, 0], ["Sn", "4e", 0, 0, 0.3542], ["N", "2a", 0, 0, 0]]}}, "values": {"formation_energy_eV_per_atom": -0.962, "energy_above_hull_meV_per_atom": 66, "cohesive_energy_eV_per_atom": 5.55, "band_gap_eV": 0.0, "states_at_fermi_level_per_eV_per_atom": 0.66, "unenhanced_sommerfeld_coefficient_mJ_per_K2_per_mol_of_atoms": 1.55, "density_g_per_cm3": 8.12, "volume_Å3_per_atom": 20.41, "magnetic_order": "none", "formation_energy_with_spin_orbit_eV_per_atom": -0.964, "band_gap_with_spin_orbit_eV": 0.0, "states_at_fermi_level_with_spin_orbit_per_eV_per_atom": 0.67, "dimensions_of_bonding": 3, "is_polar": false, "nearest_neighbours_Å": {"Hf–N": 2.18, "Sc–N": 2.35, "Sc–Sn": 3.0}, "neighbours": {"Sc": "1 N at 2.35 Å, 5 Sn (1 at 3.00 and 4 at 3.08 Å) and 4 Hf at 3.20 Å", "Hf": "2 N at 2.18 Å (180° apart), 4 Hf at 3.08 Å, 4 Sn at 3.09 Å and 4 Sc at 3.20 Å", "Sn": "5 Sc (1 at 3.00 and 4 at 3.08 Å) and 4 Hf at 3.09 Å", "N": "4 Hf at 2.18 Å and 2 Sc at 2.35 Å [NHf₄Sc₂ octahedron]"}, "lowest_mixture_of_other_formulas": [{"formula": "Hf5Sn3", "space_group": "P6_3/mcm", "share_of_atoms": 0.371, "formation_energy_eV_per_atom": -0.433, "structure_is_from": "the Materials Project"}, {"formula": "Sc5Hf3N8", "space_group": "R-3m", "share_of_atoms": 0.286, "formation_energy_eV_per_atom": -2.153, "structure_is_from": "Alexandria"}, {"formula": "Sc6Sn5", "space_group": "Ibam", "share_of_atoms": 0.225, "formation_energy_eV_per_atom": -0.729, "structure_is_from": "the Materials Project"}, {"formula": "Sc5Sn3", "space_group": "P6_3/mcm", "share_of_atoms": 0.118, "formation_energy_eV_per_atom": -0.753, "structure_is_from": "the Materials Project"}], "energy_above_that_mixture_meV_per_atom": 66}, "notes_on_the_results": {"notes": ["The formation energy is relative to hcp Sc (ferromagnetic in r²SCAN, unlike the real metal; the moments lower that metal by about 40 meV per Sc atom), hcp Hf, grey Sn and N₂ molecules.", "No lower state came from starting with parallel or opposed spins."]}, "run_times": {"relaxation_and_ground_state": ["The learned potential PET-MAD, first guess at the structure, which DFT may not use (7 atoms): 12 s on 4 vCPUs (AMD EPYC).", "r²SCAN single point, 10 runs: from 8 s (7 atoms, 243 k-points, light settings) to 39 s (14 atoms, 128 k-points, spin-polarised, light settings) on 4 vCPUs (AMD EPYC), summing to 2.9 min.", "r²SCAN single point, 2 runs (14 atoms, 128 k-points, spin-polarised, light settings): 13 to 17 s each on 16 vCPUs (AMD EPYC).", "r²SCAN relaxation (7 atoms, 288 k-points, 6 steps): 20 s on 4 vCPUs (AMD EPYC).", "r²SCAN single point with band energies (7 atoms, 400 k-points, bands at 172 k-points): 21 s on 4 vCPUs (AMD EPYC).", "r²SCAN single point with density of states (7 atoms, 147 k-points, 1,176-point k-mesh for the density of states): 16 s on 4 vCPUs (AMD EPYC).", "r²SCAN+SOC single point with density of states (7 atoms, 147 k-points, 1,176-point k-mesh for the density of states): 15 s on 16 vCPUs (Intel Xeon).", "Together these used 28 vCPU-minutes."]}}